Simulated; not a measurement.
{"formula": "NaYbSe2", "space_group": "P6_3/mmc", "property": "band gap", "method": {"name": "HSE06, without phonons or spin–orbit coupling", "program": "dft", "known_error": "We have no test on such magnets, and in our tests on 44 magnetic insulators of 3d metals HSE06 missed the measured gap by 0.7 eV on average."}, "notes": ["Whether the gap is direct is judged in the zone of the magnetic cell, which is twice as large as the crystal's primitive cell and folds its bands.", "HSE06 with spin–orbit coupling isn't set up here for magnets.", "Spin–orbit coupling, which is left out, splits a partly filled f shell, and may change this gap markedly.", "The remaining notes are on the crystal's structure and ground state.", "r²SCAN binds trivalent Yb too weakly, by about 0.6 eV for each Yb atom beyond its usual error, and divalent YbCl₂ by 0.4, in our tests against measurement. It also puts Yb's filled 4f levels too high, which narrows the gap of a compound of divalent Yb or closes it.", "r²SCAN+rVV10 can give a metal moments that are too large, or that the real one lacks, and can choose the wrong order."], "caution": "The crystal's structure or ground state is in some doubt; see the notes after the results.", "values": {"band_gap_eV": 1.52, "gap_type": "indirect", "least_direct_gap_eV": 1.61, "band_gap_with_spin_orbit_eV": null, "sizes_of_the_largest_moments_within_atomic_spheres_μB": {"Yb": 0.96}}, "measured": ["Measured on NaYbSe2 (R-3m): band gap 1.9 eV (optical absorption).", "Measured on NaYbSe2 (R-3m): optical gap 1.9 eV (roughly, at an unstated temperature, by optical absorption)."], "structure": {"cell": {"a": 4.09, "c": 13.778}, "sites": [["Na", "2c", "1/3", "2/3", 0.25], ["Yb", "2a", 0, 0, 0], ["Se", "4f", "1/3", "2/3", 0.6128]], "relaxed_in": "r²SCAN+rVV10", "starting_structure": "a guess, made by putting other elements into another crystal's structure, and relaxing or resizing it with learned potentials"}, "ground_state": {"method": "r²SCAN+rVV10", "program": "dft", "energy_above_hull_meV_per_atom": 32, "band_gap_eV": 0.0, "band_gap_with_spin_orbit_eV": 0.0, "magnetic_order": "antiferromagnetic"}, "notes_on_the_results": {"notes": ["The structure was relaxed as a metal's, since r²SCAN+rVV10 leaves it no gap.", "The remaining notes are on the crystal's structure and ground state.", "Another structure of this formula, a measured one (COD 8100306) in space group R-3m, lies 21 meV per atom below the crystal.", "With an open 4f shell on Yb, the crystal may really have a gap: in our tests r²SCAN left none in NaYbS₂, to which HSE06 gave 2.2 eV."]}, "run_times": {"this_property": ["HSE06 single point with band energies, 2 runs (16 atoms, 40 k-points, spin-polarised): 23 min (bands at 4 k-points) and 23 min (bands at 7 k-points) on 32 vCPUs (Intel Xeon)."]}}